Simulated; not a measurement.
{"formula": "Sc2PdPt9", "space_group": "P4/mmm", "property": "electric field gradients and quadrupole couplings", "method": {"name": "r²SCAN", "program": "our DFT code", "known_error": "These runs use's own PAW data, which differ from the ground state's."}, "notes": ["The gradients are for atoms at rest. Vzz is the tensor's principal value of largest size. A coupling is the size of eQVzz/h, for the isotope's tabulated quadrupole moment Q (Stone, IAEA, INDC(NDS)-0833, 2021). A site's number counts its element's sites in the structure's order.", "Spin–orbit coupling is left out, which can move the gradients at and beside Pt. In our tests it moved some heavy elements' by next to nothing, and Bi's in Bi₂Se₃ by over half."], "caution": "Some of these results are doubtful; see the notes after them.", "values": {"sites": {"Sc": {"Vzz_1e21_V_per_m2": -0.41, "asymmetry": 0.0, "isotope": "45Sc", "quadrupole_coupling_size_MHz": 2.19, "highest_NQR_line_MHz": 0.469}, "Pd": {"Vzz_1e21_V_per_m2": -3.15, "asymmetry": 0.0, "isotope": "105Pd", "quadrupole_coupling_size_MHz": 50.3, "highest_NQR_line_MHz": 15.1}, "Pt1": {"Vzz_1e21_V_per_m2": 3.71, "asymmetry": 0.0, "Vzz_axis": "along c"}, "Pt2": {"Vzz_1e21_V_per_m2": 8.75, "asymmetry": 0.89, "Vzz_axis": "along c"}, "Pt3": {"Vzz_1e21_V_per_m2": -9.74, "asymmetry": 0.0, "Vzz_axis": "along c"}, "Pt4": {"Vzz_1e21_V_per_m2": -3.53, "asymmetry": 0.46, "Vzz_axis": "at right angles to c"}}}, "structure": {"cell": {"a": 3.959, "c": 11.923}, "sites": [["Sc", "2g", 0, 0, 0.3312], ["Pd", "1a", 0, 0, 0], ["Pt", "1c", 0.5, 0.5, 0], ["Pt", "2e", 0, 0.5, 0.5], ["Pt", "2h", 0.5, 0.5, 0.3334], ["Pt", "4i", 0, 0.5, 0.1668]], "relaxed_in": "r²SCAN", "starting_structure": "a calculated one from the Alexandria database"}, "ground_state": {"method": "r²SCAN", "program": "our DFT code", "energy_above_hull_meV_per_atom": 6, "magnetic_order": "none"}, "notes_on_the_results": {"notes": ["At Pt1, a coarser mesh of k-points changes the gradient by 21%.", "At Pt4, a coarser mesh of k-points changes the gradient by 6%.", "By Löwdin's projections in our DFT code, Pt1's d orbitals hold 8.97 electrons, and dxy + dx²−y² − (dxz + dyz)/2 − dz² is +0.08, with z along the axis of Vzz; Pt2's d orbitals hold 8.99 electrons, and dxy + dx²−y² − (dxz + dyz)/2 − dz² is −0.04, with z along the axis of Vzz; Pt3's d orbitals hold 8.97 electrons, and dxy + dx²−y² − (dxz + dyz)/2 − dz² is +0.08, with z along the axis of Vzz. These counts move charge from anions to cations, so they compare only between sites with like neighbours, and to about 0.03 electron. A positive imbalance makes Vzz more positive, but uneven p orbitals, which aren't counted, often outweigh it.", "The gradient at Pd, Pt1, Pt2, Pt3 and Pt4 is what is left of large parts that cancel. In our repeats of gradients over 0.3 × 10²¹ V/m² that passed our other checks, our DFT code's and VASP's sizes differed by over a quarter at 3 of 36 sites of Pd.", "At Sc and Pd, a coarser mesh of k-points may change the gradient by up to a quarter, or by 0.04 × 10²¹ V/m² where it is small.", "We haven't compared a gradient at Pt1, Pt2, Pt3 and Pt4 with measurement, so the known error doesn't cover it.", "Where the asymmetry is near 1, Vzz's sign and axis say little."]}, "run_times": {"this_property": ["Our DFT code, r²SCAN single point with electric field gradients (12 atoms, 1,014 k-points): 53 s on 4 vCPUs (Intel Xeon).", "Our DFT code, r²SCAN single point with electric field gradients on a coarser k-mesh as a check (12 atoms, 486 k-points): 50 s on 4 vCPUs (Intel Xeon).", "Our DFT code, r²SCAN single point (12 atoms, 486 k-points): 43 s on 4 vCPUs (AMD EPYC).", "Together these used 9.7 vCPU-minutes."]}}